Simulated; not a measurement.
{"formula": "Sc2AsP", "space_group": "P4/mmm", "property": "electric field gradients and quadrupole couplings", "method": {"name": "r²SCAN", "program": "dft", "known_error": "In our tests on 74 crystals, 83 quadrupole couplings of various elements lay typically 10% from the measured ones, and within 25% four times in five, though small ones can be far off."}, "notes": ["The gradients are for atoms at rest. Vzz is the tensor's principal value of largest size. A coupling is the size of eQVzz/h, for the isotope's tabulated quadrupole moment Q (Stone, IAEA, INDC(NDS)-0833, 2021). A site's number counts its element's sites in the structure's order."], "caution": "Some of these results are doubtful; see the notes after them.", "structure": {"cell": {"a": 3.817, "c": 5.398}, "sites": [["Sc", "1a", 0, 0, 0], ["Sc", "1d", 0.5, 0.5, 0.5], ["As", "1b", 0, 0, 0.5], ["P", "1c", 0.5, 0.5, 0]], "relaxed_in": "r²SCAN", "starting_structure": "a calculated one from the Alexandria database"}, "values": {"sites": {"Sc1": {"Vzz_1e21_V_per_m2": -0.13, "asymmetry": 0.0, "isotope": "45Sc", "quadrupole_coupling_size_MHz": 0.693, "highest_NQR_line_MHz": 0.149}, "Sc2": {"Vzz_1e21_V_per_m2": 0.13, "asymmetry": 0.0, "isotope": "45Sc", "quadrupole_coupling_size_MHz": 0.666, "highest_NQR_line_MHz": 0.143}, "As": {"Vzz_1e21_V_per_m2": -0.16, "asymmetry": 0.0, "Vzz_axis": "along c (towards a neighbouring Sc)", "isotope": "75As", "quadrupole_coupling_size_MHz": 1.18, "highest_NQR_line_MHz": 0.592}, "P": {"Vzz_1e21_V_per_m2": 0.05, "asymmetry": 0.0}}}, "ground_state": {"method": "r²SCAN", "program": "dft", "energy_above_hull_meV_per_atom": 11, "magnetic_order": "none"}, "notes_on_the_results": {"notes": ["By Löwdin's projections, As's p orbital along the axis of Vzz holds 1.38 electrons, and the two across it 1.38 each on average. These counts move charge from anions to cations, so they compare only between sites with like neighbours, and to about 0.03 electron. In our tests an imbalance of under 0.2 electron followed the gradient poorly.", "At Sc1, Sc2 and P, a coarser mesh of k-points may change the gradient by up to a quarter, or by 0.04 × 10²¹ V/m² where it is small.", "The remaining notes are on the crystal's structure and ground state.", "Another structure of this formula, one from Alexandria in space group R-3m, lies 7 meV per atom below the crystal."]}, "run_times": {"this_property": ["r²SCAN single point with electric field gradients (4 atoms, 12,348 k-points): 13 s on 16 vCPUs (AMD EPYC).", "r²SCAN single point with electric field gradients (4 atoms, 4,840 k-points): 10 s on 4 vCPUs (AMD EPYC).", "r²SCAN single point (4 atoms, 2,592 k-points): 9 s on 4 vCPUs (AMD EPYC).", "Together these used 4.7 vCPU-minutes."]}}